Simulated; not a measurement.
{"formula": "MoPt12In3", "space_group": "P4/mmm", "property": "plasma frequency and Fermi velocity", "method": {"name": "r²SCAN", "program": "The DFT code and BoltzTraP2 26.3.1", "known_error": "In our tests on 28 metals, its plasma frequencies missed the measured ones by 13% in the median and were mostly too high, most of all in the magnets Fe and FeSn, at 1.7 and 2.6 times the measured."}, "notes": ["BoltzTraP2 interpolated the bands from 3570 irreducible k-points. The sums over the Fermi surface are at 300 K, without spin–orbit coupling. The plasma frequency is Drude's, unscreened. All electrons are taken to have one mean free path λ, which isn't calculated. Correlations that make electrons heavier are left out.", "These are the figures of the magnetic order that is given, and can change much with that order.", "The remaining notes are on the crystal's structure and ground state.", "r²SCAN can give a metal moments that are too large, or that the real one lacks, and can choose the wrong order."], "caution": "The crystal's structure or ground state is in some doubt; see the notes after the results.", "structure": {"cell": {"a": 3.995, "c": 15.989}, "sites": [["Mo", "1a", 0, 0, 0], ["Pt", "1c", 0.5, 0.5, 0], ["Pt", "1d", 0.5, 0.5, 0.5], ["Pt", "2h", 0.5, 0.5, 0.2455], ["Pt", "4i", 0, 0.5, 0.1175], ["Pt", "4i", 0, 0.5, 0.3741], ["In", "1b", 0, 0, 0.5], ["In", "2g", 0, 0, 0.2508]], "relaxed_in": "r²SCAN", "starting_structure": "a calculated one from the Alexandria database"}, "values": {"plasma_frequency_eV": 2.83, "rms_fermi_velocity_1e5_m_per_s": 2.96, "resistivity_times_mean_free_path_1e-16_ohm_m2": 20.2, "lowest_plasma_frequency_eV": 2.05, "highest_plasma_frequency_eV": 3.16, "resistivity_times_mean_free_path_along_best_axis_1e-16_ohm_m2": 16.6, "resistivity_times_mean_free_path_along_worst_axis_1e-16_ohm_m2": 35.6, "spin_polarisation_of_current_percent": 13}, "ground_state": {"method": "r²SCAN", "program": "dft", "energy_above_hull_meV_per_atom": 0, "magnetic_order": "ferromagnetic", "kind_of_order_is_decided_in_this_method": false}, "notes_on_the_results": {"notes": ["The plasma frequency is 3.16 eV in the ab plane and 2.05 along c, with a root mean square of 2.83.", "The resistivity times λ is 16.6 × 10⁻¹⁶ Ω m² in the ab plane and 35.6 along c, with a harmonic mean of 20.2.", "The mean plasma frequency is 2.13 eV for the majority spin and 1.87 eV for the minority spin, which add in squares. In these sums the two spins have 0.31 and 0.25 states per eV and atom, with root-mean-square velocities of 3.00 and 2.91 × 10⁵ m/s. With one relaxation time, the current's spin polarisation is 13%, in favour of the majority spin.", "The remaining notes are on the crystal's structure and ground state.", "The magnetic order is undecided, since the lowest states are too close to rank with confidence."]}, "run_times": {"this_property": ["r²SCAN single point with band energies, 25 runs (16 atoms, 1,152 k-points, spin-polarised): from 44 s (bands at 98 k-points) to 4.3 min (bands at 324 k-points) on 16 vCPUs, summing to 44 min.", "BoltzTraP2, band interpolation and Boltzmann transport, 5 runs (16 atoms): from 4 s (25 bands, 40 irreducible k-points) to 27 s (25 bands, 1,309 irreducible k-points) on 4 vCPUs (Intel Xeon), summing to 51 s.", "BoltzTraP2, band interpolation and Boltzmann transport (16 atoms, 25 bands, 3,570 irreducible k-points): 97 s on 32 vCPUs (AMD EPYC).", "Together these used 13 vCPU-hours."]}}